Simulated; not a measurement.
{"formula": "Y6FeSb2", "space_group": "P-62m", "property": "electric field gradients and quadrupole couplings", "method": {"name": "r²SCAN+rVV10", "program": "dft", "known_error": "In our tests on 74 crystals, none a known magnet or with a U, 83 quadrupole couplings lay typically 10% from the measured ones, but small ones can be far off, and in four salts with nearly degenerate d orbitals Fe's Mössbauer splittings were mostly 1.6 to 3 times too large."}, "notes": ["The gradients are for atoms at rest. Vzz is the tensor's principal value of largest size. A coupling is the size of eQVzz/h, for the isotope's tabulated quadrupole moment Q (Stone, IAEA, INDC(NDS)-0833, 2021). A site's number counts its element's sites in the structure's order.", "Spin–orbit coupling is left out, which can move the gradients at and beside Sb. In our tests it moved some heavy elements' by next to nothing, and Bi's in Bi₂Se₃ by over half.", "The gradients are those of the magnetic state, whose order, uneven filling of the orbitals or slight distortion can give a site a gradient or an asymmetry that the structure's symmetry forbids. Where it makes a site's atoms differ, the largest is given. An NQR line leaves out the hyperfine field of that order, which would split it.", "The remaining notes are on the crystal's structure and ground state.", "r²SCAN puts the magnetic metals Cr, Fe and Co too low in energy beside many of their compounds, so one that has been made can seem unstable, most of all where that element is among its competing phases.", "r²SCAN+rVV10 can give a metal moments that are too large, or that the real one lacks, and can choose the wrong order."], "caution": "Some of these results are doubtful; see the notes after them.", "values": {"sites": {"Y1": {"Vzz_1e21_V_per_m2": -2.47, "asymmetry": 0.19}, "Y2": {"Vzz_1e21_V_per_m2": 2.63, "asymmetry": 0.06}, "Fe": {"Vzz_1e21_V_per_m2": -1.36, "asymmetry": 0.0}, "Sb": {"Vzz_1e21_V_per_m2": -2.1, "asymmetry": 0.0, "Vzz_axis": "along c", "isotope": "121Sb", "quadrupole_coupling_size_MHz": 27.5, "highest_NQR_line_MHz": 8.26}}}, "structure": {"cell": {"a": 8.22, "c": 4.176}, "sites": [["Y", "3f", 0.4043, 0, 0], ["Y", "3g", 0.7608, 0, 0.5], ["Fe", "1a", 0, 0, 0], ["Sb", "2d", "1/3", "2/3", 0.5]], "relaxed_in": "r²SCAN+rVV10", "starting_structure": "a measured one from the Crystallography Open Database"}, "ground_state": {"method": "r²SCAN+rVV10", "program": "dft", "energy_above_hull_meV_per_atom": 28, "magnetic_order": "ferrimagnetic"}, "notes_on_the_results": {"notes": ["By Löwdin's projections, Sb's p orbital along the axis of Vzz holds 1.33 electrons, and the two across it 1.31 each on average. These counts move charge from anions to cations, so they compare only between sites with like neighbours, and to about 0.03 electron. In our tests an imbalance of under 0.2 electron followed the gradient poorly.", "At Y1, Y2 and Fe, a coarser mesh of k-points may change the gradient by up to a quarter, or by 0.04 × 10²¹ V/m² where it is small."]}, "run_times": {"this_property": ["r²SCAN+rVV10 single point with electric field gradients, 2 runs (9 atoms, spin-polarised): 55 s (960 k-points) and 1.8 min (2,000 k-points) on 16 vCPUs (AMD EPYC).", "r²SCAN+rVV10 single point (9 atoms, 576 k-points, spin-polarised): 2.3 min on 16 vCPUs (AMD EPYC).", "Together these used 81 vCPU-minutes."]}}